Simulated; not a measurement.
{"formula": "Fe6Co", "space_group": "R-3m", "property": "magnetic moments under pressure", "method": {"name": "r²SCAN, from cells of slightly less and more volume with the shape and atoms relaxed, at 0 K", "program": "dft", "known_error": "In our tests of r²SCAN on three strongly magnetic metals, the net moment's fall with pressure was within 12% of the measured one in two of them, but three times too small in YFe₂, and in 29 crystals whose d ln m/d ln V was 1 or more, another meta-GGA found no magnetic order in half, and typically differed by a factor of two in the rest."}, "notes": ["The remaining notes are on the crystal's structure and ground state.", "r²SCAN puts the magnetic metals Cr, Fe and Co too low in energy beside many of their compounds, so one that has been made can seem unstable, most of all where that element is among its competing phases.", "r²SCAN can give a metal moments that are too large, or that the real one lacks, and can choose the wrong order."], "caution": "Some of these results are doubtful; see the notes after them.", "structure": {"cell": {"a": 4.024, "c": 17.281}, "sites": [["Fe", "6c", 0, 0, 0.1415], ["Fe", "6c", 0, 0, 0.2867], ["Fe", "6c", 0, 0, 0.4299], ["Co", "3a", 0, 0, 0]], "relaxed_in": "r²SCAN", "starting_structure": "a calculated one from the Alexandria database"}, "values": {"log_moment_slope_with_log_volume": 0.65, "hydrostatic_bulk_modulus_GPa": 174}, "ground_state": {"method": "r²SCAN", "program": "dft", "energy_above_hull_meV_per_atom": 8, "magnetic_order": "ferromagnetic"}, "notes_on_the_results": {"notes": ["With 2% less and more volume (steps of 0.02 in ln V), and the shape and atoms relaxed, in the same magnetic order, the pressure changes by +3.78 and −3.17 GPa, which is a bulk modulus of 174 GPa. Each 1% of volume changes a by 0.35% and c by 0.29%.", "The integral of the spin density's size, which is 2.82 μB per atom, changes by −1.17% when squeezed and by +1.42% when stretched, so d ln m/d ln V is 0.65. The net moment changes by −0.174 and +0.235 μB per formula unit.", "Its elastic constants give a hydrostatic bulk modulus of 186 GPa instead, so the modulus and any slopes are rough."]}, "run_times": {"this_property": ["r²SCAN relaxation in a fixed cell, 7 runs (7 atoms, 1,323 k-points, spin-polarised, 3 steps): 17 to 22 s each on 16 vCPUs (AMD EPYC), summing to 2.2 min."]}}